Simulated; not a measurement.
{"series": "Re on Si's site in different crystals, at a charge of +1, as a scatterer of heat", "what_changes": "the host, in order of its own conductivity", "about": "These values are gathered from the members' own records, and the series may have further members that aren't given here. A pair of members is compared in the methods that have both. The methods disagree on it if two put it in opposite orders, each by more than any stated margin, and it's otherwise too close to tell if one is within that margin. Signs are counted likewise. A percentage is null where the mean size is within the margin. Agreement between methods doesn't show that they're right.", "quantities": [{"quantity": "the thermal resistivity that 1e20 defects per cm³ add at 300 K, in m K/kW", "methods_and_checks": ["Each value is from VASP's force constants in that method, our T-matrix for one defect, and phono3py's Boltzmann equation, with our own sum over the three lowest branches. HSE06 and PBEsol take part of their force constants from r²SCAN, so the three aren't independent. Scattering by free carriers is left out, and for dopants that give them the measured added resistivity is typically four times r²SCAN's. For other impurities r²SCAN's is typically off by a factor of 1.6, either way. Both missed our pass mark of 1.5. Defects nearly always lower the conductivity, so the tally of signs says little here."], "members": [{"member": "4H-SiC", "note": "It's at 2b (0.3333, 0.6667, 0.25).", "r²SCAN": 5.58, "HSE06": 5.43, "PBEsol": 5.95}, {"member": "3C-SiC", "r²SCAN": 4.53, "HSE06": 4.42, "PBEsol": 4.82}], "agreement": {"all methods": {"on_each_member's_sign": {"agree": 2, "disagree": 0}, "on_each_pair's_order": {"agree": 1, "disagree": 0}}, "HSE06 against r²SCAN": {"on_each_member's_sign": {"agree": 2, "disagree": 0}, "on_each_pair's_order": {"agree": 1, "disagree": 0}, "mean_difference": -0.13, "mean_absolute_difference_as_percent_of_the_mean_size": 2.6, "mean_absolute_difference_in_changes_between_members_as_percent_of_their_mean_size": 3.8}, "PBEsol against r²SCAN": {"on_each_member's_sign": {"agree": 2, "disagree": 0}, "on_each_pair's_order": {"agree": 1, "disagree": 0}, "mean_difference": 0.33, "mean_absolute_difference_as_percent_of_the_mean_size": 6.5, "mean_absolute_difference_in_changes_between_members_as_percent_of_their_mean_size": 7.6}}}, {"quantity": "the fall in the conductivity, as a mean over directions, at 300 K with 1e20 defects per cm³, in per cent", "methods_and_checks": ["Each value is from VASP's force constants in that method, our T-matrix for one defect, and phono3py's Boltzmann equation, with our own sum over the three lowest branches. HSE06 and PBEsol take part of their force constants from r²SCAN, so the three aren't independent. Scattering by free carriers is left out, and for dopants that give them the measured added resistivity is typically four times r²SCAN's. For other impurities r²SCAN's is typically off by a factor of 1.6, either way. Both missed our pass mark of 1.5. Defects nearly always lower the conductivity, so the tally of signs says little here."], "members": [{"member": "4H-SiC", "note": "It's at 2b (0.3333, 0.6667, 0.25).", "r²SCAN": 69.7, "HSE06": 71.1, "PBEsol": 71.2}, {"member": "3C-SiC", "r²SCAN": 68.3, "HSE06": 69.6, "PBEsol": 69.0}], "agreement": {"margin": 1.0, "all methods": {"on_each_member's_sign": {"agree": 2, "disagree": 0}, "on_each_pair's_order": {"agree": 1, "disagree": 0}}, "HSE06 against r²SCAN": {"on_each_member's_sign": {"agree": 2, "disagree": 0}, "on_each_pair's_order": {"agree": 1, "disagree": 0}, "mean_difference": 1.35, "mean_absolute_difference_as_percent_of_the_mean_size": 2.0, "mean_absolute_difference_in_changes_between_members_as_percent_of_their_mean_size": 7.1}, "PBEsol against r²SCAN": {"on_each_member's_sign": {"agree": 2, "disagree": 0}, "on_each_pair's_order": {"agree": 1, "disagree": 0}, "mean_difference": 1.1, "mean_absolute_difference_as_percent_of_the_mean_size": 1.6, "mean_absolute_difference_in_changes_between_members_as_percent_of_their_mean_size": 57.1}}}, {"quantity": "the guest's mean stiffness against being moved alone, as a change in per cent from that of the atom that it replaces", "methods_and_checks": ["Each value is from VASP's force constants in that method, our T-matrix for one defect, and phono3py's Boltzmann equation, with our own sum over the three lowest branches. HSE06 and PBEsol take part of their force constants from r²SCAN, so the three aren't independent. Scattering by free carriers is left out, and for dopants that give them the measured added resistivity is typically four times r²SCAN's. For other impurities r²SCAN's is typically off by a factor of 1.6, either way. Both missed our pass mark of 1.5."], "members": [{"member": "4H-SiC", "note": "It's at 2b (0.3333, 0.6667, 0.25).", "r²SCAN": 12.0, "HSE06": 11.0, "PBEsol": 13.0}, {"member": "3C-SiC", "r²SCAN": 10.0, "HSE06": 9.0, "PBEsol": 9.0}], "agreement": {"margin": 2.0, "all methods": {"on_each_member's_sign": {"agree": 2, "disagree": 0}, "on_each_pair's_order": {"agree": 0, "disagree": 0, "too_close_to_tell": 1}}, "HSE06 against r²SCAN": {"on_each_member's_sign": {"agree": 2, "disagree": 0}, "on_each_pair's_order": {"agree": 0, "disagree": 0, "too_close_to_tell": 1}, "mean_difference": -1.0, "mean_absolute_difference_as_percent_of_the_mean_size": 9.1, "mean_absolute_difference_in_changes_between_members_as_percent_of_their_mean_size": null}, "PBEsol against r²SCAN": {"on_each_member's_sign": {"agree": 2, "disagree": 0}, "on_each_pair's_order": {"agree": 0, "disagree": 0, "too_close_to_tell": 1}, "mean_difference": 0.0, "mean_absolute_difference_as_percent_of_the_mean_size": 9.1, "mean_absolute_difference_in_changes_between_members_as_percent_of_their_mean_size": null}}}]}